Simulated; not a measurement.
{"formula": "Ti3PtN", "space_group": "Imma", "property": "relaxed structure and formation energy", "method": {"name": "r²SCAN", "program": "dft", "known_error": "On compounds other than oxides and halides in our tests, it missed measured formation enthalpies by 0.06 eV per atom and volumes by 1.6% on average. Its competing phases and elements may have used any of our builds. Put on one zero, their energies agreed within 0.13 meV per atom in nine of ten, but about one magnetic run in fifty ended in another state."}, "notes": ["A learned potential took the relaxation's first steps, and DFT finished it. No distortion of lower symmetry was looked for, except any that an order of spins or orbitals brings, so the crystal may be unstable against one.", "The values with spin–orbit coupling rest on a further run, with no atom moved. All the others leave it out.", "The hull is built from a list of measured and predicted phases of these elements, in the same method. Most of those were relaxed by a learned potential and then loosely by DFT, which in a few left the potential's cell as it was.", "In our tests the cohesive energies of 22 transition metals missed by 0.4 eV per atom on average, and a compound carries its elements' errors in proportion.", "The states at the Fermi level are averaged over about 0.1 eV.", "A label such as Ti1 counts that element's sites, in the structure's order.", "The formation energy is relative to ω-Ti (lower in r²SCAN than its usual form), fcc Pt and N₂ molecules."], "values": {"formation_energy_eV_per_atom": -1.359, "energy_above_hull_meV_per_atom": 0, "cohesive_energy_eV_per_atom": 6.26, "band_gap_eV": 0.0, "states_at_fermi_level_per_eV_per_atom": 0.55, "unenhanced_sommerfeld_coefficient_mJ_per_K2_per_mol_of_atoms": 1.29, "density_g_per_cm3": 8.59, "volume_Å3_per_atom": 13.63, "magnetic_order": "none", "formation_energy_with_spin_orbit_eV_per_atom": -1.361, "band_gap_with_spin_orbit_eV": 0.0, "states_at_fermi_level_with_spin_orbit_per_eV_per_atom": 0.56, "dimensions_of_bonding": 3, "is_polar": false, "nearest_neighbours_Å": {"Ti–N": 2.06, "Ti–Pt": 2.58}, "neighbours": {"Ti1": "2 N at 2.06 Å (161° apart), 4 Pt (1 at 2.58, 2 at 2.91 and 1 at 3.22 Å) and 8 Ti (4 at 2.90 and 4 at 2.93 Å)", "Ti2": "2 N at 2.06 Å (166° apart), 4 Pt (2 at 2.70 and 2 at 3.08 Å) and 8 Ti at 2.89 to 2.95 Å", "Pt": "12 Ti at 2.58 to 3.22 Å", "N": "6 Ti at 2.06 Å [NTi₆ octahedron]"}, "lowest_mixture_of_other_formulas": [{"formula": "Ti4Pt2N", "space_group": "Fd-3m", "share_of_atoms": 0.7, "formation_energy_eV_per_atom": -1.249, "structure_is_by_analogy": true}, {"formula": "Ti2N", "space_group": "P4_2/mnm", "share_of_atoms": 0.3, "formation_energy_eV_per_atom": -1.458, "structure_is_from": "the Materials Project"}], "energy_above_that_mixture_meV_per_atom": -48}, "structure": {"cell": {"a": 5.777, "b": 8.132, "c": 5.802}, "sites": [["Ti", "4e", 0, 0.25, 0.0586], ["Ti", "8g", 0.25, 0.5319, 0.25], ["Pt", "4e", 0, 0.25, 0.5029], ["N", "4a", 0, 0, 0]], "relaxed_in": "r²SCAN", "before_relaxation": {"source": "a calculated one from the Open Quantum Materials Database", "space_group": "Imma", "cell": {"a": 5.805, "b": 8.149, "c": 5.817}, "sites": [["Ti", "4e", 0, 0.25, 0.0627], ["Ti", "8g", 0.25, 0.5347, 0.25], ["Pt", "4e", 0, 0.25, 0.5037], ["N", "4a", 0, 0, 0]]}}, "notes_on_the_results": {"notes": ["Another structure of this formula, one from Alexandria in space group R-3c, lies 1 meV per atom above the crystal, which counts as a tie, and has nearly the same volume.", "No lower state came from starting with parallel or opposed spins. The first, coarse run had moments, which died in the relaxation."]}, "run_times": {"relaxation_and_ground_state": ["The learned potential PET-MAD, first guess at the structure, which DFT may not use (10 atoms): 11 s on 4 vCPUs (AMD EPYC).", "r²SCAN single point, 7 runs (10 atoms): from 17 s (6×6×6 k-mesh, light settings) to 50 s (9×9×9 k-mesh) on 4 vCPUs (Intel Xeon), summing to 3.2 min.", "r²SCAN single point, 5 runs (spin-polarised, light settings): from 16 s (10 atoms, 6×6×6 k-mesh) to 52 s (20 atoms, 108 k-points) on 16 vCPUs (Intel Xeon), summing to 2.5 min.", "r²SCAN relaxation, 2 runs (10 atoms, 300 k-points, spin-polarised, 6 steps): 12 to 24 s each on 16 vCPUs.", "r²SCAN single point with band energies (10 atoms, 7×7×7 k-mesh, bands at 244 k-points): 21 s on 16 vCPUs (Intel Xeon).", "r²SCAN single point with density of states (10 atoms, 5×5×5 k-mesh, 10×10×10 k-mesh for the density of states): 12 s on 16 vCPUs (Intel Xeon).", "r²SCAN+SOC single point with density of states (10 atoms, 5×5×5 k-mesh, 10×10×10 k-mesh for the density of states): 28 s on 16 vCPUs (Intel Xeon).", "Together these used 79 vCPU-minutes."]}}